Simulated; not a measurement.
{"material": "amorphous SiO₂/largely crystalline HfO₂ with an oxide layer of 50% Nd and 50% W", "family": "dipole layers between amorphous silica and largely crystalline hafnia", "design": {"dopant": "W", "codopant": "Nd", "share": 50}, "added_cations_1e14_per_cm2": {"Nd": 3.63, "W": 3.63}, "method": "Learned potentials made this structure. NEP89 quenched the two films, and PET-MAD relaxed them, and then, with every mass set to 25 u, melted the middle of the stack at 5000 K, held it at 3200 K for 4.5 ps, cooled it to 1400 K in 9 ps and then to 100 K, and relaxed it. r²SCAN in our DFT code at 500 eV (PAW, Γ point, dipole correction) then relaxed it for up to 12 steps, towards 0.12 eV/Å. Atoms tagged 0 stayed where the potentials put them, and those tagged 2 moved as one body. The undoped stacks' and crystalline oxides' values were calculated beforehand in our DFT code, with the same PAW files. A threshold shift is the vacuum step of a blank, which is the same stack with a layer of HfO₂, less this stack's. The learned potential is poor for open 4f shells, so it melted La in place of Nd, and only the DFT relaxation tells the two apart. There Nd is trivalent, with its 4f electrons held in the core, so their levels are left out of the gap.", "check_against_measurements": "This method missed its check: for six elements, differences between mean shifts were 0.32 V off, where 0.25 was allowed and predicting no change gives 0.44. That supports a large change's direction, and not its size. The other quantities are unchecked. No measured shift was compared for Nd. No measured shift was compared for W.", "limits": "There is no silicon channel, gate metal or fixed charge, and the layer was put at the interface by hand. The potentials have no explicit long-range electrostatics. PET-MAD's energies favour large dipoles more than r²SCAN's do, so it probably exaggerates differences between layers. The slab's free faces can set its gap. The melt's height is fixed by an assumed volume for each oxide, which the added thickness mostly repeats.", "note": "This is one small glass. Its step scatters from glass to glass by 0.6 to 1.2 V, depending on the layer, so only the mean of many is a prediction. A state's shares are as our DFT code divides it among the atoms, and another division would give other shares.", "caution": "Some of these results are doubtful; see the notes after them.", "zero_of_the_shifts": "The blank only adds HfO₂ to HfO₂, which should shift nothing, yet its vacuum step lies 0.26 ± 0.05 V from that of the stack with no layer, for an unknown cause. So the zero of these shifts is unsure by about that much, and those from the blank were mostly more negative than the measured ones.", "threshold_shift_of_all_cells_V": {"mean": -0.322, "standard_error": 0.081, "cells": 128, "mean_from_the_stack_with_no_layer": -0.058}, "r2SCAN": {"vacuum_step_hafnia_less_silica_eV": -1.445, "slab_gap_eV": 3.133, "highest_filled_state_shares": {"Si": 0.0, "O": 0.96, "Hf": 0.04, "Nd": 0.0, "W": 0.0}, "lowest_empty_state_shares": {"Si": 0.0, "O": 0.4, "Hf": 0.05, "Nd": 0.02, "W": 0.53}, "threshold_shift_V": -0.171, "largest_force_left_eV_per_angstrom": 0.084, "dopants": {"Nd": {"effective_coordination_number": 5.18, "oxygen_bond_angstrom": 2.356, "share_of_its_oxygens_on_Si": 0.11, "share_of_its_oxygens_on_Hf": 0.68}, "W": {"effective_coordination_number": 4.15, "oxygen_bond_angstrom": 1.806, "share_of_its_oxygens_on_Si": 0.06, "share_of_its_oxygens_on_Hf": 0.59}}, "Si_O_Si_bridges": 44, "oxygens_on_one_Si": 8, "O_O_bonds": 0}, "structure_from_the_learned_potentials": {"cell_angstrom": [10.5, 10.5, 30.0], "elements": "Si O Si O O O O O O Si O O O O Si Si O Si O Si O O O O Si O Si Si O O Si O O Si Si Si O O O Si O Si O O O Si Si Si Si O O O O O O O O O O O Si Si O O Si O O Si O O O O Hf O O O O O O O O O O O Hf Hf Hf O Hf O O O O O Hf Hf O O Hf O Hf O O O Hf O O O O Hf Hf O O Hf O O O O Hf Hf O O Hf Hf O O Hf O O Hf O O O Hf Hf O O O Hf O Hf O Hf O Nd O Nd O O O O O O O O Nd O O O W O W Nd O O O W O W O", "tags": "11101010110010101110000110000110000010011010110111100110111000100001110011112122211211121222111221212222121122212221211121121112211112211221222211111111111111111111111111", "positions_angstrom": [[6.74, 9.046, 10.825], [10.348, 1.003, 10.231], [2.976, 7.008, 12.695], [9.895, 1.526, 6.145], [6.307, 3.2, 12.283], [2.95, 8.216, 5.422], [4.211, 5.936, 12.524], [3.954, 6.67, 8.847], [8.269, 1.351, 11.864], [9.864, 0.959, 11.792], [7.539, 0.433, 5.376], [5.524, 9.154, 5.348], [1.867, 7.074, 11.503], [8.316, 4.594, 7.788], [8.925, 8.866, 12.939], [4.426, 3.384, 8.67], [3.392, 0.671, 11.666], [7.261, 4.314, 9.003], [1.919, 2.466, 10.365], [0.412, 2.685, 6.688], [1.203, 8.597, 7.334], [1.874, 0.763, 8.312], [1.94, 2.366, 6.271], [7.53, 5.451, 10.186], [8.546, 5.372, 11.483], [10.326, 4.081, 6.123], [7.068, 9.426, 5.818], [8.041, 10.284, 8.417], [0.317, 2.795, 8.316], [5.957, 8.082, 9.758], [3.981, 9.655, 11.583], [9.375, 7.399, 7.368], [2.1, 6.208, 6.917], [9.219, 7.242, 5.75], [4.06, 9.236, 6.077], [2.875, 1.327, 7.122], [0.286, 1.835, 12.785], [3.12, 4.274, 8.342], [8.546, 5.795, 5.425], [7.626, 2.756, 11.433], [7.781, 8.357, 11.863], [1.636, 7.568, 6.144], [9.915, 7.699, 13.431], [5.764, 4.244, 8.317], [7.368, 2.914, 9.838], [3.276, 2.231, 11.182], [8.265, 1.59, 6.253], [4.474, 8.186, 9.066], [0.69, 6.8, 10.455], [4.45, 2.834, 10.216], [7.603, 10.088, 9.928], [0.289, 7.352, 5.218], [3.415, 0.221, 6.078], [9.932, 6.091, 11.159], [3.585, 9.045, 10.122], [9.588, 9.929, 8.082], [8.864, 3.79, 11.728], [5.598, 9.827, 11.665], [9.908, 9.914, 12.222], [7.849, 1.303, 7.832], [10.303, 8.498, 8.131], [2.657, 5.803, 8.391], [1.368, 5.844, 9.352], [7.112, 9.356, 7.45], [8.732, 4.411, 6.244], [4.313, 8.902, 7.628], [8.168, 8.371, 5.216], [0.968, 1.708, 9.315], [3.514, 8.575, 12.715], [0.089, 8.095, 9.676], [4.19, 2.051, 7.768], [7.878, 3.098, 5.752], [4.911, 4.214, 13.234], [2.156, 6.157, 18.73], [0.672, 5.776, 21.176], [5.831, 3.391, 17.197], [0.719, 4.242, 24.783], [3.906, 8.117, 20.284], [4.221, 4.243, 24.783], [0.72, 9.492, 24.783], [9.472, 1.833, 22.774], [4.108, 0.427, 21.004], [7.887, 10.002, 17.352], [7.721, 9.491, 24.782], [6.035, 5.606, 16.722], [0.409, 6.931, 14.914], [5.804, 6.88, 20.437], [4.222, 9.491, 24.783], [2.437, 6.794, 20.656], [5.972, 9.808, 22.963], [5.969, 1.835, 22.774], [9.472, 9.808, 22.962], [7.734, 6.251, 21.014], [3.223, 3.165, 12.51], [4.325, 9.807, 19.374], [2.47, 8.341, 24.354], [4.218, 7.051, 24.721], [8.097, 5.135, 16.246], [9.472, 3.092, 24.356], [5.889, 5.991, 18.696], [4.221, 5.676, 23.253], [7.723, 4.242, 24.784], [7.723, 7.05, 24.724], [4.222, 1.801, 24.73], [0.391, 9.981, 19.502], [2.471, 4.56, 22.965], [1.746, 8.311, 15.927], [3.663, 8.838, 17.594], [9.472, 4.556, 22.961], [5.971, 3.091, 24.357], [9.472, 8.34, 24.354], [7.863, 0.677, 21.11], [0.721, 7.05, 24.727], [4.222, 0.429, 23.258], [2.465, 7.087, 22.77], [6.202, 8.811, 19.698], [0.722, 1.801, 24.729], [8.534, 2.857, 14.66], [2.166, 10.229, 16.747], [2.88, 7.038, 17.029], [2.473, 1.839, 22.775], [6.41, 7.431, 16.141], [9.599, 7.011, 20.643], [2.471, 3.093, 24.358], [3.596, 0.191, 15.078], [9.095, 8.784, 19.797], [7.941, 8.573, 16.011], [5.972, 4.559, 22.965], [5.972, 7.084, 22.771], [7.681, 10.173, 19.425], [9.362, 0.991, 18.952], [4.511, 3.343, 19.755], [0.955, 8.225, 20.362], [7.722, 0.426, 23.256], [0.721, 5.678, 23.254], [4.136, 5.814, 16.277], [9.768, 5.821, 18.898], [7.721, 1.8, 24.725], [0.723, 0.428, 23.257], [0.638, 0.805, 21.03], [7.723, 5.675, 23.254], [9.474, 7.084, 22.772], [5.971, 8.341, 24.353], [2.472, 9.812, 22.966], [9.306, 2.54, 20.649], [4.195, 5.779, 21.132], [9.43, 1.213, 16.55], [5.963, 0.901, 18.926], [9.521, 7.516, 16.235], [4.06, 3.061, 14.848], [6.232, 1.114, 15.615], [3.878, 1.336, 17.414], [7.917, 5.696, 12.969], [2.315, 0.062, 18.95], [10.094, 5.025, 14.415], [2.629, 2.086, 20.483], [1.192, 1.358, 15.834], [7.339, 3.365, 19.593], [2.184, 6.488, 14.001], [0.501, 4.825, 18.072], [1.247, 5.581, 16.519], [8.263, 4.586, 14.561], [1.333, 3.078, 14.174], [1.14, 3.664, 19.302], [10.09, 3.571, 17.223], [6.261, 4.7, 14.676], [5.877, 2.737, 18.857], [0.315, 9.959, 17.468], [4.56, 1.528, 15.739], [8.233, 9.496, 14.282]]}, "structure_after_r2SCAN": {"cell_angstrom": [10.5, 10.5, 30.0], "elements": "Si O Si O O O O O O Si O O O O Si Si O Si O Si O O O O Si O Si Si O O Si O O Si Si Si O O O Si O Si O O O Si Si Si Si O O O O O O O O O O O Si Si O O Si O O Si O O O O Hf O O O O O O O O O O O Hf Hf Hf O Hf O O O O O Hf Hf O O Hf O Hf O O O Hf O O O O Hf Hf O O Hf O O O O Hf Hf O O Hf Hf O O Hf O O Hf O O O Hf Hf O O O Hf O Hf O Hf O Nd O Nd O O O O O O O O Nd O O O W O W Nd O O O W O W O", "tags": "11101010110010101110000110000110000010011010110111100110111000100001110011112122211211121222111221212222121122212221211121121112211112211221222211111111111111111111111111", "positions_angstrom": [[6.731, 9.059, 10.788], [10.327, 1.061, 10.227], [2.922, 7.101, 12.69], [9.895, 1.526, 6.145], [6.268, 3.281, 12.305], [2.95, 8.216, 5.422], [4.164, 6.044, 12.493], [3.954, 6.67, 8.847], [8.256, 1.427, 11.89], [9.857, 1.056, 11.791], [7.539, 0.433, 5.376], [5.524, 9.154, 5.348], [1.852, 7.13, 11.476], [8.316, 4.594, 7.788], [8.906, 8.947, 12.847], [4.426, 3.384, 8.67], [3.447, 0.722, 11.659], [7.259, 4.333, 8.998], [1.937, 2.47, 10.349], [0.412, 2.685, 6.688], [1.203, 8.597, 7.334], [1.874, 0.763, 8.312], [1.94, 2.366, 6.271], [7.523, 5.495, 10.157], [8.518, 5.45, 11.465], [10.326, 4.081, 6.123], [7.068, 9.426, 5.818], [8.041, 10.284, 8.417], [0.317, 2.795, 8.316], [5.959, 8.087, 9.73], [3.986, 9.69, 11.582], [9.375, 7.399, 7.368], [2.1, 6.208, 6.917], [9.219, 7.242, 5.75], [4.06, 9.236, 6.077], [2.875, 1.327, 7.122], [0.264, 1.957, 12.762], [3.12, 4.274, 8.342], [8.546, 5.795, 5.425], [7.595, 2.826, 11.471], [7.824, 8.365, 11.755], [1.636, 7.568, 6.144], [9.892, 7.786, 13.343], [5.764, 4.244, 8.317], [7.383, 2.958, 9.867], [3.287, 2.27, 11.178], [8.265, 1.59, 6.253], [4.47, 8.189, 9.062], [0.683, 6.813, 10.441], [4.468, 2.861, 10.219], [7.564, 10.142, 9.92], [0.289, 7.352, 5.218], [3.415, 0.221, 6.078], [9.946, 6.081, 11.152], [3.6, 9.063, 10.125], [9.588, 9.929, 8.082], [8.804, 3.88, 11.803], [5.605, 9.794, 11.681], [9.921, 10.007, 12.203], [7.849, 1.303, 7.832], [10.303, 8.498, 8.131], [2.657, 5.803, 8.391], [1.372, 5.846, 9.356], [7.112, 9.356, 7.45], [8.732, 4.411, 6.244], [4.313, 8.902, 7.628], [8.168, 8.371, 5.216], [0.972, 1.716, 9.31], [3.456, 8.66, 12.726], [0.076, 8.104, 9.674], [4.19, 2.051, 7.768], [7.878, 3.098, 5.752], [4.873, 4.349, 13.211], [2.049, 6.466, 18.687], [0.536, 6.226, 21.084], [5.774, 3.75, 17.167], [0.578, 4.686, 24.671], [3.785, 8.551, 20.186], [4.079, 4.686, 24.671], [0.579, 9.935, 24.672], [9.331, 2.277, 22.662], [3.996, 0.827, 20.891], [7.836, 10.432, 17.196], [7.579, 9.934, 24.671], [5.952, 5.943, 16.646], [0.339, 7.127, 14.89], [5.671, 7.31, 20.324], [4.08, 9.935, 24.671], [2.315, 7.223, 20.57], [5.83, 10.252, 22.852], [5.828, 2.279, 22.662], [9.33, 10.252, 22.851], [7.597, 6.701, 20.909], [3.203, 3.238, 12.481], [4.212, 10.231, 19.263], [2.328, 8.784, 24.242], [4.076, 7.495, 24.609], [8.023, 5.465, 16.174], [9.33, 3.535, 24.244], [5.754, 6.352, 18.614], [4.08, 6.12, 23.141], [7.581, 4.686, 24.672], [7.582, 7.493, 24.612], [4.081, 2.245, 24.618], [0.276, 10.38, 19.397], [2.329, 5.004, 22.853], [1.657, 8.572, 15.81], [3.49, 9.17, 17.531], [9.33, 4.999, 22.849], [5.83, 3.535, 24.245], [9.33, 8.784, 24.243], [7.745, 1.082, 20.972], [0.579, 7.493, 24.616], [4.081, 0.873, 23.146], [2.324, 7.53, 22.658], [6.084, 9.224, 19.535], [0.58, 2.244, 24.617], [8.427, 3.063, 14.748], [2.057, 10.519, 16.635], [2.778, 7.341, 16.974], [2.331, 2.282, 22.663], [6.361, 7.768, 16.118], [9.462, 7.432, 20.537], [2.329, 3.537, 24.246], [3.435, 0.468, 14.928], [8.969, 9.201, 19.689], [7.881, 8.911, 15.932], [5.831, 5.002, 22.853], [5.83, 7.528, 22.66], [7.575, 10.58, 19.272], [9.277, 1.388, 18.836], [4.299, 3.692, 19.637], [0.836, 8.64, 20.242], [7.581, 0.87, 23.144], [0.579, 6.122, 23.142], [4.065, 6.172, 16.201], [9.64, 6.214, 18.811], [7.58, 2.243, 24.614], [0.581, 0.872, 23.145], [0.496, 1.219, 20.928], [7.582, 6.119, 23.142], [9.333, 7.528, 22.66], [5.829, 8.785, 24.242], [2.331, 10.256, 22.854], [9.187, 2.889, 20.532], [4.071, 6.214, 21.028], [9.416, 1.621, 16.514], [5.876, 1.337, 18.84], [9.443, 7.818, 16.138], [3.895, 3.378, 14.848], [6.074, 1.402, 15.412], [3.814, 1.535, 17.317], [7.87, 5.856, 12.922], [2.18, 0.487, 18.858], [10.046, 5.169, 14.402], [2.467, 2.432, 20.383], [1.133, 1.739, 15.775], [7.206, 3.795, 19.638], [2.11, 6.575, 13.981], [0.391, 5.171, 18.084], [1.147, 5.871, 16.509], [8.197, 4.796, 14.537], [1.311, 3.316, 14.065], [0.956, 4.025, 19.384], [9.968, 3.898, 17.271], [6.184, 4.927, 14.635], [5.769, 3.163, 18.845], [0.219, 10.278, 17.356], [4.411, 1.78, 15.627], [8.137, 9.605, 14.12]]}, "notes_on_the_results": {"known_limit": "Where our DFT code holds a lanthanide's 4f shell in the core, it uses pslibrary's PAW files with an added f projector. That projector was set by agreement with VASP, so a repeat in VASP isn't wholly independent. "}, "run_times": ["melt and quench of 2 cells with the learned potential PET-MAD, 64 runs (170 atoms): 2,180 to 5,684 s each on 4 vCPUs (AMD EPYC, Intel Xeon).", "r²SCAN relaxation in our DFT code, 128 runs (170 atoms): 143 to 1,262 s each on 16 vCPUs (AMD EPYC, Intel Xeon).", "HSE06 single point in our DFT code, 4 runs (170 atoms): 430 to 771 s each on 16 vCPUs (AMD EPYC, Intel Xeon)."]}